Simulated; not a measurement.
{"formula": "Ta4AlC3", "space_group": "P6_3/mmc", "property": "the elastic constants, and the bulk, shear and Young's moduli", "method": {"name": "small strains, starting from the crystal as relaxed in BLYP", "program": "our DFT code", "run_in": "BLYP", "as_run": ["Our DFT code strained the relaxed crystal, in BLYP."], "in_general": "The cell is strained slightly along each independent direction, its atoms are relaxed, and the elastic constants are read from the stresses, in the ground state's own method and magnetic order. The moduli are Hill's means for a dense polycrystal at 0 K. They say how a perfect crystal gives at first, and nothing of when it yields or breaks. Our DFT code, VASP or ABINIT gives the forces and stresses, and our own scripts fit the constants to them. Outside our DFT code they also relax the atoms, and they correct VASP's stress for its cutoff.", "caveats": ["Two forms have this group. This is β, with some Ta in trigonal prisms of C, and α is calculated apart."]}, "notes": ["Our DFT code strained the relaxed crystal, in BLYP."], "values": {"bulk_modulus_in_GPa": 217, "shear_modulus_in_GPa": 130, "Young's_modulus_in_GPa": 325}, "structure": {"cell": {"a": 3.139, "c": 24.869}, "sites": [["Ta", "4f", "1/3", "2/3", 0.0549], ["Ta", "4f", "1/3", "2/3", 0.6597], ["Al", "2c", "1/3", "2/3", 0.25], ["C", "2a", 0, 0, 0], ["C", "4e", 0, 0, 0.1109]], "relaxed_in": "BLYP", "starting_structure": "a calculated one from the Materials Project"}, "notes_on_the_results": {"notes": ["Elastic constants in GPa (atoms relaxed under strains of about 2%, x along a and y in the plane of a and b): C₁₁ = 412, C₁₂ = 120, C₁₃ = 129, C₃₃ = 379, C₄₄ = 116.", "A polycrystal, by Hill's mean: bulk modulus 217 GPa, shear modulus 130 GPa, Young's modulus 325 GPa, Poisson's ratio 0.25."]}, "run_times": {"this_calculation": ["Our DFT code, BLYP relaxation in a fixed cell for the elastic constants, 4 runs (16 atoms, 1,452 k-points): from 20 s (7 steps) to 70 s (5 steps) on 16 vCPUs, summing to 3.0 min."]}}